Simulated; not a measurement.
{"material": "amorphous In₈Se₆₁S₃₁", "nominal_atomic_percent": {"In": 8.0, "S": 31.0, "Se": 61.0}, "how_its_cells_were_made": "A learned potential (a NEP) cooled 6 melts of about 100 atoms (starting temperature 1200 K) at 0.7 K/ps, under 0.3 GPa, and another, PET-MAD, annealed them. VASP, in r²SCAN+rVV10 without spin, then relaxed each glass's atoms and volume at 0 K. The melts were cooled under a load, which was chosen to bring six trial glasses near their measured densities. So fast a quench leaves more disorder than a real glass has, and the composition may really crystallise or unmix.", "cell": "Number 2 of 6. One cell's values scatter about the glass's.", "atoms_in_the_cell": {"In": 8, "S": 31, "Se": 61}, "structure": {"method": "A learned potential's quench, last relaxed in r²SCAN+rVV10 by our DFT code.", "cubic_cell_side_angstrom": 14.439, "positions_angstrom": {"In": [[13.75, 13.75, 11.04], [11.84, 1.37, 8.15], [10.57, 4.73, 6.74], [12.09, 2.98, 11.2], [12.52, 2.28, 4.72], [1.56, 1.52, 6.86], [10.17, 14.02, 11.07], [0.11, 5.28, 7.96]], "S": [[1.19, 12.04, 4.8], [5.77, 3.0, 9.36], [4.69, 1.3, 8.84], [5.11, 11.95, 3.37], [8.28, 11.42, 6.77], [6.82, 0.42, 4.11], [13.24, 4.77, 13.99], [5.26, 7.33, 13.69], [7.94, 2.18, 13.66], [4.09, 7.34, 12.11], [1.64, 8.23, 8.48], [2.63, 2.13, 1.94], [13.02, 2.76, 13.51], [13.11, 10.76, 2.8], [4.83, 5.05, 5.35], [1.15, 8.7, 10.37], [12.48, 9.83, 14.3], [5.85, 9.88, 11.66], [9.27, 8.65, 1.44], [11.35, 5.83, 4.67], [5.86, 9.08, 8.31], [13.75, 1.56, 9.91], [3.79, 2.88, 12.17], [4.67, 12.84, 10.48], [6.47, 9.24, 13.4], [11.79, 5.35, 0.81], [11.39, 5.36, 11.6], [8.17, 13.43, 7.0], [2.94, 5.65, 2.04], [12.39, 4.04, 8.27], [8.78, 6.61, 1.38]], "Se": [[9.57, 2.73, 0.57], [6.92, 10.93, 8.6], [14.22, 7.76, 7.29], [13.68, 0.53, 6.25], [11.04, 13.24, 8.6], [7.09, 9.36, 4.85], [1.43, 4.02, 1.97], [7.7, 13.44, 14.02], [9.88, 2.0, 10.17], [1.64, 13.33, 12.04], [6.03, 2.2, 0.41], [11.96, 13.76, 12.87], [14.28, 10.96, 13.67], [4.98, 10.34, 4.91], [2.55, 1.68, 9.27], [9.91, 10.07, 10.27], [5.59, 10.96, 1.44], [12.94, 1.92, 2.14], [1.7, 2.54, 12.82], [12.16, 9.8, 10.82], [1.2, 8.57, 3.22], [9.97, 9.23, 3.44], [9.72, 5.64, 10.22], [12.29, 8.88, 3.64], [7.31, 2.58, 4.27], [1.45, 10.96, 6.69], [11.02, 6.98, 8.68], [4.86, 3.91, 13.79], [8.15, 12.58, 11.89], [12.92, 14.15, 1.64], [1.66, 9.51, 14.09], [13.15, 12.26, 8.97], [1.69, 12.68, 8.3], [1.46, 4.09, 6.0], [0.29, 6.75, 11.23], [6.22, 14.09, 6.08], [7.93, 5.41, 6.87], [7.45, 3.19, 8.0], [5.11, 6.28, 10.33], [9.81, 8.87, 8.18], [2.75, 6.93, 3.84], [12.16, 8.35, 12.68], [7.84, 11.64, 1.1], [10.58, 13.54, 1.58], [9.85, 5.89, 14.05], [1.98, 0.63, 3.4], [8.23, 5.95, 4.48], [3.68, 4.18, 6.97], [4.02, 11.27, 11.88], [13.27, 4.77, 4.33], [3.4, 0.69, 5.27], [1.49, 5.06, 10.15], [9.5, 1.02, 2.25], [5.32, 3.71, 3.65], [6.49, 7.28, 3.77], [1.69, 0.42, 13.83], [13.45, 12.2, 4.44], [2.36, 10.05, 1.81], [4.09, 12.31, 8.42], [10.25, 2.15, 6.01], [6.92, 7.52, 9.63]]}}, "density": {"method": "The volume that VASP's r²SCAN+rVV10 gave after the learned potential's quench.", "known_error": "It was about 4% under the measured density in 32 chalcogenide glasses and films.", "g_per_cm3": 3.71}, "thermal_conductivity": {"method": "Calculated by the harmonic theory of Allen and Feldman, in r²SCAN+rVV10 without spin, by our plane-wave PAW DFT code. That relaxed the cell's atoms again at its volume, to 0.003 eV/Å, and found its force constants by perturbation theory, at 300 eV and Γ. They were interpolated to 4×4×4 wavevectors. The long-ranged forces of the Born charges are left out in this cell, where the filled and empty levels at that k-point, which may be a defect's, lie within 0.5 eV, and the levels there are smeared by 0.05 eV. A mode's diffusivity sums its couplings to the others by the heat flux, and we gave that sum's delta function a Gaussian's standard deviation of 0.42 meV, which is four spacings of the lower half of the modes. The modes have Bose–Einstein statistics, and the structure is frozen at every temperature. Anharmonicity, the long free paths of sound waves, any electrons' heat and a film's interfaces are left out.", "known_error": "It usually reads low, and it failed its check on changes. For about 35 chalcogenide glasses and films at room temperature, it gave a median of about 0.75 of the measured value, and 0.6 to 1.15 for eight in ten. Most bulk selenides read about 0.7, as did Ge₂Sb₂Te₅, the best-measured film, while one laboratory's films and two Te-rich glasses mostly read high. It followed the changes among bulk Ge–Ga–Se glasses, but among like tellurides it did worse than assuming none. Other temperatures are unchecked, and many such glasses soften or crystallise below 600 K.", "at_300_k_w_per_m_k": 0.129, "along_x_y_and_z_at_300_k_w_per_m_k": [0.134, 0.131, 0.121], "by_temperature_w_per_m_k": {"100 K": 0.12, "150 K": 0.125, "200 K": 0.127, "250 K": 0.128, "300 K": 0.129, "400 K": 0.129, "500 K": 0.13, "600 K": 0.13}}, "run_times": ["r²SCAN+rVV10 relaxation, perturbation theory and Allen–Feldman sums in our DFT code (100 atoms): 944 s on 16 vCPUs (AMD EPYC)."]}